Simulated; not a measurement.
{"material": "amorphous Ge₂₃Sb₁₁Ag₁₀Te₅₆", "family": "selector and phase-change alloys", "design": {"base": "Te", "second": "Ag", "second_percent": 10, "third": "Sb", "third_percent": 11, "fourth": "Ge", "fourth_percent": 23}, "nominal_atomic_percent": {"Ag": 10.0, "Ge": 23.0, "Sb": 11.0, "Te": 56.0}, "method": "One cell of this glass, which learned potentials quenched from the melt and DFT then relaxed. One cell's values scatter about the glass's. The melts were cooled under a load, which was chosen to bring six trial glasses near their measured densities. So fast a quench leaves more disorder than a real glass has, and the composition may really crystallise or unmix. VASP then calculated the cells in r²SCAN+rVV10 at one k-point, without spin. A cell counts as relaxed if no force is over 0.15 eV/Å. A learned potential proposes how the ions follow a strain or a field, and directions in which it slides are pinned. That can leave one cell's modulus a fifth too high. The moduli are Voigt's averages, an upper bound. Neighbours are counted within 0.4 Å of the sum of their covalent radii but not across four-membered rings, and their means are over the atoms. The mean bond length averages each kind of bond's median. The formation energy is from the elements' crystals and molecules, whose runs had their own cutoff and k-meshes, with no correction. The electrons' responses are plain r²SCAN's. The spectrum is of independent electrons on a finer mesh, with the empty bands raised by HSE06's shift. Tauc's line is fitted where α is 100,000 to 400,000 per cm. The index is at 1550 nm, from that spectrum alone. The index leaves out the defects' absorption, below the Tauc gap or under 0.25 eV in r²SCAN. A nearly gapless cell's index can be a fifth from the others'.", "check_against_measurements": {"summary": "Against measurements on chalcogenide films and glasses, this method's mean error, and its root-mean-square error in a change, were: density 3% low and 4% (32 cases, and 1 with no value); Young's modulus 14% low and 20% (32 cases); index 7% high and 11% (18 cases); dielectric constant κ 4% high and 24% (8 cases, and 2 with no value); Tauc gap 22% low and 29% (27 cases). Over amorphous materials of all sorts, they were 1% high and 2% for 50 bond lengths, and 1% high and 13% for 53 coordination numbers. Between like materials the Tauc gap did no better than predicting no change. There were too few cases to judge dielectric constant κ. No formation energy or thermal conductivity was compared.", "properties": {"density": {"bar": "met", "least_change_taken_as_resolved": "10%"}, "Young's modulus": {"bar": "missed, with an error in a change of 20%, against a bar of 13% and 44% for predicting no change", "least_change_taken_as_resolved": "22%"}, "refractive index": {"bar": "missed, with an error in a change of 11%, against a bar of 3.5% and 22% for predicting no change", "least_change_taken_as_resolved": "13%"}, "mean bond length": {"bar": "missed, with an error in a change of 2.7% among films, against a bar of 2% and 22% for predicting no change", "least_change_taken_as_resolved": "4%"}, "mean coordination number": {"bar": "missed, with an error in a change of 13% (15% among films), against a bar of 10% and 69% for predicting no change", "least_change_taken_as_resolved": "17%"}}, "failed": {"Tauc gap, between like materials": "an error in a change of 29%, against a bar of 9% and 24% for predicting no change"}}, "atoms_in_the_cell": {"Ag": 10, "Ge": 23, "Sb": 12, "Te": 57}, "density_g_per_cm3": 5.853, "youngs_modulus_gpa": 23.324, "mean_coordination": 3.216, "mean_bond_length_angstrom": 2.789, "formation_energy_ev_per_atom": 0.046, "refractive_index": 4.707, "tauc_gap_ev": 0.31, "bulk_modulus_gpa": 21.131, "shear_modulus_gpa": 8.861, "hse06_gap_between_levels_at_gamma_ev": 0.258, "failures": ["It gave no response to a field. Its gap in r²SCAN is under 0.25 eV, which is too narrow for a finite field."], "structure_from_the_learned_potential": {"cubic_cell_side_angstrom": 14.655, "positions_angstrom": {"Ag": [[6.252, 5.286, 2.744], [4.264, 0.955, 8.909], [2.913, 6.449, 3.128], [9.197, 2.469, 1.87], [8.248, 8.33, 4.568], [9.886, 5.494, 4.923], [14.268, 9.37, 14.187], [9.582, 10.615, 0.212], [12.669, 9.151, 7.223], [10.792, 12.919, 9.414]], "Ge": [[4.852, 11.607, 1.309], [8.61, 2.82, 12.325], [4.811, 8.029, 9.859], [2.041, 7.074, 6.404], [4.997, 7.532, 1.529], [11.094, 1.195, 5.224], [2.329, 10.138, 9.016], [11.57, 11.248, 5.978], [6.105, 0.178, 0.077], [9.865, 13.962, 13.579], [7.786, 9.006, 0.954], [3.003, 14.069, 2.473], [14.312, 13.614, 2.561], [4.096, 12.737, 7.161], [2.565, 14.472, 0.101], [1.672, 0.485, 5.818], [11.622, 9.379, 11.152], [5.978, 6.142, 5.174], [13.227, 5.568, 14.514], [8.016, 9.295, 10.888], [12.797, 3.815, 11.134], [5.232, 11.682, 10.288], [13.243, 11.372, 11.58]], "Sb": [[8.672, 13.674, 11.167], [9.359, 3.759, 9.904], [10.462, 9.67, 2.989], [7.429, 2.476, 6.069], [12.898, 2.531, 3.767], [2.724, 6.622, 13.369], [1.446, 1.337, 11.5], [0.984, 4.671, 5.804], [14.05, 8.272, 3.327], [14.136, 5.619, 9.624], [14.582, 13.433, 8.375], [5.881, 5.589, 9.238]], "Te": [[9.362, 0.186, 3.589], [4.542, 4.348, 11.423], [4.441, 4.301, 6.374], [11.856, 1.86, 9.704], [4.09, 8.079, 5.167], [7.185, 11.511, 12.253], [8.152, 13.181, 0.739], [3.367, 9.558, 11.579], [0.03, 6.914, 12.526], [6.079, 9.65, 2.939], [11.692, 7.8, 4.891], [10.491, 1.847, 13.868], [0.042, 13.84, 14.367], [6.925, 2.591, 8.857], [11.733, 13.821, 6.886], [9.024, 11.031, 5.116], [2.643, 3.13, 9.627], [12.693, 14.065, 11.035], [1.345, 1.277, 3.3], [6.338, 13.617, 8.698], [2.372, 11.56, 2.484], [6.764, 0.953, 12.04], [11.68, 12.223, 14.236], [6.639, 3.065, 1.071], [13.092, 5.092, 6.907], [3.422, 2.077, 13.609], [4.213, 13.103, 13.362], [11.196, 5.205, 12.664], [5.876, 9.88, 8.372], [7.809, 14.321, 6.012], [6.027, 8.306, 13.778], [14.314, 2.879, 12.978], [7.313, 4.742, 13.557], [14.282, 10.554, 9.194], [12.326, 0.594, 1.821], [5.522, 13.839, 2.832], [2.359, 8.329, 1.002], [4.229, 0.602, 6.05], [2.367, 7.292, 8.993], [0.622, 9.174, 5.923], [11.934, 7.368, 9.363], [2.644, 13.21, 9.496], [1.069, 12.625, 5.803], [9.842, 8.573, 12.907], [10.109, 3.163, 6.62], [2.429, 4.211, 0.467], [4.011, 3.854, 3.641], [11.074, 4.344, 2.647], [0.914, 11.372, 12.97], [8.555, 6.763, 2.16], [12.334, 8.011, 0.807], [0.231, 5.507, 3.208], [0.185, 1.718, 7.504], [8.111, 6.242, 10.774], [8.036, 6.634, 6.781], [12.749, 11.319, 3.529], [9.984, 10.312, 9.247]]}}, "structure_relaxed_by_dft": {"cubic_cell_side_angstrom": 14.824, "positions_angstrom": {"Ag": [[6.398, 5.334, 2.847], [4.218, 0.944, 9.007], [3.022, 6.229, 3.06], [9.2, 2.405, 1.958], [8.711, 8.286, 4.634], [10.101, 5.485, 5.014], [14.068, 9.426, 14.513], [9.679, 10.636, 0.138], [13.065, 9.156, 7.331], [10.733, 13.016, 9.473]], "Ge": [[4.966, 11.787, 1.406], [8.649, 2.822, 12.485], [4.854, 8.144, 9.978], [2.107, 7.14, 6.478], [5.035, 7.623, 1.593], [11.287, 1.116, 5.275], [2.351, 10.328, 9.133], [11.786, 11.334, 6.093], [6.262, 0.188, 0.08], [9.963, 14.079, 13.692], [7.884, 9.059, 1.037], [3.004, 14.294, 2.428], [14.512, 13.847, 2.402], [3.94, 12.932, 7.285], [2.595, 14.659, 0.03], [1.623, 0.535, 5.853], [11.692, 9.477, 11.276], [6.049, 6.173, 5.253], [13.524, 5.616, 14.543], [8.017, 9.408, 10.973], [12.992, 3.818, 11.236], [5.286, 11.833, 10.274], [13.264, 11.512, 11.736]], "Sb": [[8.722, 13.783, 11.275], [9.462, 3.845, 10.087], [10.65, 9.925, 3.04], [7.626, 2.56, 6.15], [13.016, 2.563, 3.78], [2.74, 6.826, 13.42], [1.649, 1.409, 11.643], [0.972, 4.758, 5.876], [14.212, 8.401, 3.325], [14.318, 5.706, 9.788], [14.675, 13.644, 8.49], [5.986, 5.709, 9.378]], "Te": [[9.5, 0.131, 3.623], [4.627, 4.353, 11.496], [4.48, 4.41, 6.511], [11.917, 1.898, 9.795], [4.114, 8.107, 5.071], [7.209, 11.674, 12.334], [8.246, 13.305, 0.72], [3.441, 9.709, 11.664], [0.007, 7.213, 12.67], [6.165, 9.75, 3.011], [11.921, 7.946, 4.987], [10.507, 1.839, 14.063], [0.051, 13.968, 14.358], [7.079, 2.72, 8.955], [11.825, 13.896, 6.993], [9.17, 11.034, 5.246], [2.71, 3.206, 9.678], [12.683, 14.16, 11.093], [1.32, 1.336, 3.296], [6.334, 13.813, 8.715], [2.463, 11.767, 2.586], [6.823, 0.965, 12.092], [11.777, 12.326, 14.453], [6.682, 3.132, 1.105], [13.29, 5.141, 7.112], [3.403, 2.22, 13.882], [4.369, 13.322, 13.562], [11.408, 5.219, 12.783], [6.079, 9.944, 8.492], [7.92, 14.556, 5.983], [6.141, 8.35, 14.02], [14.55, 2.889, 13.088], [7.337, 4.779, 13.689], [14.448, 10.704, 9.341], [12.493, 0.67, 1.789], [5.558, 14.156, 2.777], [2.445, 8.415, 0.959], [4.177, 0.611, 6.151], [2.404, 7.429, 9.069], [0.711, 9.275, 5.956], [12.112, 7.492, 9.468], [2.542, 13.406, 9.686], [1.005, 12.837, 5.88], [9.903, 8.664, 13.0], [10.34, 3.114, 6.729], [2.492, 4.572, 0.457], [4.345, 3.723, 3.763], [11.08, 4.316, 2.692], [0.669, 11.349, 13.33], [8.654, 6.799, 2.232], [12.333, 7.84, 0.973], [0.238, 5.637, 3.303], [0.15, 1.738, 7.602], [8.194, 6.342, 10.969], [8.156, 6.623, 6.784], [12.901, 11.595, 3.609], [10.023, 10.371, 9.35]]}}, "run_times": ["melt and quench on the learned potential PET-MAD-S 1.6 (with VASP's single points, to correct its pressure), 6 runs (98 to 102 atoms): 3,765 to 4,215 s each on 4 vCPUs (AMD EPYC, Intel Xeon).", "r²SCAN+rVV10 relaxation in VASP, 6 runs (98 to 102 atoms): 430 to 1,733 s each on 16 vCPUs (AMD EPYC, Intel Xeon).", "r²SCAN response to a field in VASP, with no result, 3 runs: 159 to 13,505 s each on 16 vCPUs (AMD EPYC, Intel Xeon).", "r²SCAN+rVV10 elastic constants in VASP, 6 runs (98 to 102 atoms): 586 to 1,242 s each on 16 vCPUs (AMD EPYC, Intel Xeon).", "HSE06 levels in VASP, 4 runs (98 to 102 atoms): 194 to 352 s each on 16 vCPUs (AMD EPYC, Intel Xeon).", "r²SCAN optical spectrum in VASP, 4 runs (98 to 102 atoms): 651 to 1,190 s each on 16 vCPUs (AMD EPYC, Intel Xeon).", "r²SCAN response to a field in VASP (98 atoms): 3,785 s on 16 vCPUs (AMD EPYC).", "r²SCAN+rVV10 force constants in VASP (98 atoms): 636 s on 16 vCPUs (AMD EPYC)."]}